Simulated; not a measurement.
{"formula": "SrPdF4", "space_group": "I4/mcm", "property": "lattice thermal conductivity", "of": {"temperature_K": 300}, "method": {"name": "the phonons' Boltzmann equation with three-phonon, four-phonon and isotope scattering, and wave-like tunnelling between branches, on forces from r²SCAN", "program": "The DFT code, phono3py 4.13 and FourPhonon 1.3, with our own scripts for the force constants", "known_error": "In our test of r²SCAN near 300 K on 44 crystals that are bonded in three dimensions, it lay typically 13% above single crystals' measured values and 50% above polycrystals', and one in ten was off by a factor of 2."}, "notes": ["The crystal is taken as perfectly ordered, and any mixing of its elements on one kind of site, as in a solid solution, would usually lower the conductivity, and greatly if their masses differ widely.", "The conductivity is a mean over directions, for the perfect lattice as it is at 0 K, whether or not that survives to this temperature.", "The force constants were fitted to the forces in 76 randomly displaced supercells, with Born charges found by perturbation theory with r²SCAN.", "The strongest bonds set the cubic forces' share, which says little of a loosely held atom.", "The carriers' medians are weighted by the heat that each mode carries, and that of the free path needn't be the product of the other two. These medians follow whichever modes still carry the heat, so more scattering can raise them.", "Branches are counted from the lowest at each wavevector.", "The phonons' mesh has 810 wavevectors, and a listed mode's share of the heat is that of all its equivalent wavevectors together. The modes nearest Γ also stand for the longer waves that the mesh misses, so their shares, and those of the lowest frequencies, depend on the mesh.", "Tunnelling between branches is in the conductivity, and is left out of the shares of the heat and of the medians.", "The grains' walls are taken to scatter every phonon. The values by axis within one grain have the bulk crystal's tunnelling.", "Wavevectors q are in the reciprocal axes of the conventional cell.", "The remaining notes are on the crystal's structure and ground state.", "In our tests on compounds of Rh, Ir, Pd, Pt or Au with oxygen or a halogen, the gap in r²SCAN was typically 30 to 50% narrower than HSE06's, which may itself be too wide."], "values": {"conductivity_W_per_m_K": 5.4, "conductivity_by_axis_W_per_m_K": {"a": 4.9, "b": 4.9, "c": 6.4}, "isotopically_pure_conductivity_W_per_m_K": 5.4, "conductivity_in_100_nm_grains_W_per_m_K": 3.6, "conductivity_by_axis_within_one_100_nm_grain_W_per_m_K": {"a": 3.4, "b": 3.4, "c": 4.2}, "frequency_below_which_heat_is_carried_in_100_nm_grains_cm-1": {"50%": 60, "90%": 147}, "percent_of_heat_by_the_lowest_three_branches_in_100_nm_grains": 71, "lattice_thermal_diffusivity_mm2_per_s": 2.3, "isochoric_heat_capacity_MJ_per_m3_K": 2.39, "heat_carriers": {"median_free_path_nm": 38, "median_speed_km_per_s": 2.3, "median_lifetime_ps": 15, "percent_of_heat_capacity_that_carries_half_the_heat": 1.2}, "frequency_below_which_heat_is_carried_cm-1": {"50%": 48, "90%": 120}, "percent_of_heat_by_frequency_cm-1": {"0 to 20": 10, "20 to 40": 26, "40 to 60": 27, "60 to 80": 17, "80 to 100": 8, "100 to 120": 2, "120 to 140": 3, "140 to 160": 2, "160 to 180": 2, "over 180": 3}, "percent_of_heat_by_branch": {"1": 32, "2": 26, "3": 22, "4": 5, "5": 2, "6": 1, "7 to 36": 12}, "modes_that_carry_the_most_heat": [{"branch": 3, "at": "q = (1/9, 0, 1/5)", "equivalent_wavevectors": 8, "frequency_cm-1": 42, "speed_km_per_s": 4.5, "lifetime_ps": 26, "percent_of_heat": 3.8}, {"branch": 3, "at": "q = (1/9, 0, 0)", "equivalent_wavevectors": 4, "frequency_cm-1": 27, "speed_km_per_s": 4.2, "lifetime_ps": 48, "percent_of_heat": 3.4}, {"branch": 1, "at": "q = (1/9, 0, 1/5)", "equivalent_wavevectors": 8, "frequency_cm-1": 19, "speed_km_per_s": 2.1, "lifetime_ps": 110, "percent_of_heat": 3.4}, {"branch": 3, "at": "q = (0, 0, 1/5)", "equivalent_wavevectors": 2, "frequency_cm-1": 30, "speed_km_per_s": 4.8, "lifetime_ps": 55, "percent_of_heat": 2.5}, {"branch": 1, "at": "q = (1/9, 0, 0)", "equivalent_wavevectors": 4, "frequency_cm-1": 15, "speed_km_per_s": 2.3, "lifetime_ps": 110, "percent_of_heat": 2.4}, {"branch": 2, "at": "q = (1/9, 0, 1/5)", "equivalent_wavevectors": 8, "frequency_cm-1": 22, "speed_km_per_s": 2.5, "lifetime_ps": 40, "percent_of_heat": 1.8}, {"branch": 3, "at": "q = (1/9, 1/9, 1/5)", "equivalent_wavevectors": 8, "frequency_cm-1": 51, "speed_km_per_s": 4.4, "lifetime_ps": 15, "percent_of_heat": 1.8}, {"branch": 2, "at": "q = (1/9, 1/9, 1/5)", "equivalent_wavevectors": 8, "frequency_cm-1": 25, "speed_km_per_s": 2.2, "lifetime_ps": 54, "percent_of_heat": 1.7}], "heat_capacity_weighted_anharmonic_linewidth_percent_of_frequency": 2.8, "cubic_forces_at_classical_thermal_displacements_percent_of_harmonic": 21, "four_phonon_percent_of_heat_carrying_phonons_scattering": 9, "tunnelling_percent_of_conductivity": 5}, "structure": {"cell": {"a": 5.826, "c": 10.68}, "sites": [["Sr", "4a", 0, 0, 0.25], ["Pd", "4d", 0, 0.5, 0], ["F", "16l", 0.1699, 0.6699, 0.1318]], "relaxed_in": "r²SCAN", "starting_structure": "a calculated one from the Materials Project"}, "ground_state": {"method": "r²SCAN", "program": "dft", "energy_above_hull_meV_per_atom": 0, "magnetic_order": "none"}, "notes_on_the_results": {"notes": ["The conductivity would be 10% higher without four-phonon scattering, and unchanged in the relaxation-time approximation.", "Our own correction for the longest sound waves, which phono3py's mesh samples poorly, gives 11% of the conductivity.", "Tunnelling isn't calculated again for the mean values without four-phonon scattering, with one isotope of each element and in grains, but is held at 0.29 W/(m K).", "By the fitted force constants, the lowest optical mode at Γ is 92 cm⁻¹, moving the atoms mostly along c, with 86% of its kinetic energy on Sr and 14% on F; and the lowest mode of the waves that double the cell, at q = (1/2, 1/2, 0), is 60 cm⁻¹, moving the atoms mostly perpendicular to c, with 73% of its kinetic energy on Sr and 27% on F.", "A separate calculation of its harmonic spectrum, by frozen waves, found no imaginary mode at its own wavevectors."]}, "run_times": {"this_property": ["Drawing of randomly displaced supercells: 2 s on 4 vCPUs (Intel Xeon).", "r²SCAN single point, 68 runs: from 9 s (48 atoms, 2×2×2 k-mesh) to 27 s (60 atoms, 12 k-points) on 16 vCPUs (AMD EPYC), summing to 17 min.", "r²SCAN single point, 12 runs (36 atoms): from 14 s (9 k-points) to 25 s (12 k-points) on 4 vCPUs (AMD EPYC), summing to 4.1 min.", "r²SCAN DFPT permittivity and Born charges with their ground state (12 atoms, 75 k-points, further k-points of its own for the field's response): 12 s on 16 vCPUs (AMD EPYC).", "phono3py and FourPhonon, phonon Boltzmann transport with three-phonon scattering and randomly sampled four-phonon processes, after a fit of force constants to given forces (12 atoms, 810 three-phonon q-points): 4.5 min on 16 vCPUs (AMD EPYC).", "Together these used 6.0 vCPU-hours."]}}